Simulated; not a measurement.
{"material": "amorphous Hf₆₇Si₂₆Zr₇ oxide", "nominal_atomic_percent": {"Hf": 22.33, "O": 66.67, "Si": 8.67, "Zr": 2.33}, "how_its_cells_were_made": "The learned potential PET-MAD-S 1.6 cooled 6 melts of about 100 atoms (starting temperature 4200 to 4400 K) at 92 to 98 K/ps, with its pressure corrected to DFT's, to 45% of their starting temperature, and then to 300 K in a few ps. VASP, in r²SCAN+rVV10 without spin, then relaxed each glass's atoms and volume at 0 K. Springs kept the hot anions from pairing. So fast a quench leaves more disorder than a real glass has, and the composition may really crystallise or unmix.", "cell": "Number 6 of 6. One cell's values scatter about the glass's.", "atoms_in_the_cell": {"Hf": 23, "O": 68, "Si": 9, "Zr": 2}, "structure": {"method": "A learned potential's quench, last relaxed in r²SCAN+rVV10 by our DFT code.", "cubic_cell_side_angstrom": 10.89, "positions_angstrom": {"Hf": [[6.73, 2.18, 10.63], [4.6, 4.38, 8.96], [1.51, 6.31, 8.82], [3.77, 6.5, 0.72], [2.16, 9.08, 10.3], [3.28, 4.09, 3.7], [3.91, 5.95, 6.0], [7.31, 6.43, 6.19], [7.62, 9.1, 4.24], [1.84, 3.72, 7.17], [4.97, 9.62, 1.09], [6.29, 1.1, 6.77], [0.41, 9.4, 4.89], [2.87, 1.31, 9.62], [7.43, 10.24, 9.37], [10.28, 2.31, 10.71], [7.37, 7.69, 0.65], [4.77, 9.51, 5.84], [8.16, 0.04, 1.44], [0.15, 5.83, 5.13], [0.03, 0.27, 7.62], [9.28, 3.45, 7.26], [9.09, 1.45, 4.6]], "O": [[7.53, 2.87, 4.18], [0.67, 7.53, 4.44], [8.47, 0.01, 3.46], [0.85, 4.46, 8.74], [5.83, 3.52, 1.18], [1.35, 2.0, 10.53], [5.75, 2.91, 6.37], [5.63, 9.76, 7.62], [7.44, 4.77, 2.52], [3.39, 2.51, 1.96], [5.78, 5.32, 5.16], [10.84, 9.89, 3.03], [8.5, 3.53, 10.66], [8.43, 9.35, 0.05], [7.96, 6.85, 4.19], [1.73, 1.57, 6.66], [1.24, 4.33, 3.55], [5.48, 7.51, 1.39], [6.18, 8.13, 5.29], [3.27, 3.94, 5.71], [5.62, 6.03, 7.5], [9.23, 8.99, 5.37], [3.11, 8.07, 8.84], [0.42, 9.28, 6.95], [1.62, 10.73, 8.87], [3.27, 8.51, 1.05], [6.34, 0.18, 0.33], [6.53, 10.63, 5.23], [10.23, 2.07, 8.52], [7.46, 1.99, 1.83], [6.96, 9.33, 2.22], [3.93, 4.87, 1.93], [6.06, 8.79, 10.08], [3.64, 10.54, 10.57], [10.74, 3.7, 1.22], [4.84, 6.3, 9.93], [7.56, 6.14, 10.38], [1.56, 5.87, 6.49], [3.44, 4.42, 10.61], [8.48, 1.01, 10.41], [9.83, 5.1, 3.42], [1.95, 6.81, 10.7], [10.82, 3.78, 6.12], [9.14, 10.18, 8.22], [6.54, 1.13, 8.74], [8.27, 1.78, 6.5], [4.57, 2.3, 10.54], [10.19, 0.8, 1.27], [6.55, 3.9, 9.29], [9.53, 6.46, 6.29], [3.35, 2.81, 8.32], [3.33, 6.0, 4.14], [8.86, 4.93, 8.47], [1.83, 0.47, 2.04], [0.58, 9.6, 0.46], [5.39, 3.38, 3.71], [7.81, 4.41, 6.06], [2.44, 10.2, 5.18], [2.89, 1.68, 4.19], [7.6, 7.8, 7.73], [4.37, 10.88, 2.6], [10.85, 7.49, 8.83], [4.24, 0.66, 6.28], [8.79, 6.98, 1.82], [3.23, 5.34, 7.93], [10.53, 0.49, 5.62], [10.28, 2.48, 3.5], [3.93, 7.9, 6.53]], "Si": [[10.77, 3.83, 2.8], [4.18, 3.49, 0.88], [6.44, 3.79, 5.18], [2.76, 0.86, 5.63], [6.74, 3.28, 2.64], [8.46, 5.92, 2.97], [3.16, 1.04, 2.68], [0.45, 10.59, 1.7], [7.91, 4.75, 9.74]], "Zr": [[9.6, 8.19, 7.47], [5.09, 7.79, 8.48]]}}, "density": {"method": "The volume that VASP's r²SCAN+rVV10 gave after the learned potential's quench.", "known_error": "It was 4% from the measured density (root mean square) in 45 oxide glasses and dense films.", "g_per_cm3": 7.24}, "thermal_conductivity": {"method": "Calculated by the harmonic theory of Allen and Feldman, in r²SCAN+rVV10 without spin, by our plane-wave PAW DFT code. That relaxed the cell's atoms again at its volume, to 0.003 eV/Å, and found its force constants by perturbation theory, at 500 eV and Γ. They were interpolated to 4×4×4 wavevectors, with the long-ranged forces of the Born charges. A mode's diffusivity sums its couplings to the others by the heat flux, and we gave that sum's delta function a Gaussian's standard deviation of 1.2 meV, which is four spacings of the lower half of the modes. The modes have Bose–Einstein statistics, and the structure is frozen at every temperature. Anharmonicity, the long free paths of sound waves, any electrons' heat and a film's interfaces are left out.", "known_error": "It usually reads low, and it failed its check on films. For about 55 bulk oxide glasses at room temperature, it gave a median 0.8 of the measured value, and 0.65 to 1.1 for eight in ten. About a quarter of those were measured as diffusivities, which we multiplied by our own heat capacities. For 19 oxide and nitride films the median was 0.8 too, but that range was 0.5 to 1.6, and it predicted the changes between one laboratory's films no better than assuming none. In–Zn and In–Ga–Zn oxides read 0.45 to 0.75, and no oxide of Hf or Zr could be checked. Other temperatures are nearly unchecked, and the cold values can be much lower still, as Si₃N₄'s was at 100 K.", "at_300_k_w_per_m_k": 0.696, "along_x_y_and_z_at_300_k_w_per_m_k": [0.663, 0.734, 0.691], "by_temperature_w_per_m_k": {"100 K": 0.324, "150 K": 0.455, "200 K": 0.559, "250 K": 0.638, "300 K": 0.696, "400 K": 0.771, "500 K": 0.814, "600 K": 0.841}}, "dielectric_response": {"method": "Perturbation theory in r²SCAN+rVV10 by our DFT code, on a shifted 2×2×2 mesh, with the ions' part from the harmonic modes at Γ. One soft mode can dominate that part in a cell.", "known_error": "These weren't themselves checked against measurements. In 356 oxide cells both constants were a median 2% above those of a method in VASP, whose static constant erred by about 25% against measured oxides. That one was 1.6 to 1.8 times too high for five of nine films with much La or Zr, and only 0.4 to 0.6 of the four highest measured constants, those of Nb₂O₅, SrTa₂O₆, LaLuO₃ and a bismuth borate.", "electronic_dielectric_constant": 3.74, "static_dielectric_constant": 13.8, "mean_born_charges_e": {"Hf": 4.76, "O": -2.24, "Si": 3.69, "Zr": 4.8}}, "run_times": ["r²SCAN+rVV10 relaxation, perturbation theory with a field and Allen–Feldman sums in our DFT code (102 atoms): 796 s on 16 vCPUs (AMD EPYC)."]}